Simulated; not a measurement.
{"material": "amorphous SiO₂/largely crystalline HfO₂ with an oxide layer of 75% Pr and 25% Zr", "family": "dipole layers between amorphous silica and largely crystalline hafnia", "design": {"dopant": "Zr", "codopant": "Pr", "share": 75}, "added_cations_1e14_per_cm2": {"Pr": 5.44, "Zr": 1.81}, "method": "Learned potentials made this structure. NEP89 quenched the two films, and PET-MAD relaxed them, and then, with every mass set to 25 u, melted the middle of the stack at 5000 K, held it at 3200 K for 4.5 ps, cooled it to 1400 K in 9 ps and then to 100 K, and relaxed it. r²SCAN in our DFT code at 500 eV (PAW, Γ point, dipole correction) then relaxed it for up to 12 steps, towards 0.12 eV/Å. Atoms tagged 0 stayed where the potentials put them, and those tagged 2 moved as one body. The undoped stacks' and crystalline oxides' values were calculated beforehand in our DFT code, with the same PAW files. A threshold shift is the vacuum step of a blank, which is the same stack with a layer of HfO₂, less this stack's. The learned potential is poor for open 4f shells, so it melted La in place of Pr, and only the DFT relaxation tells the two apart. There Pr is trivalent, with its 4f electrons held in the core, so their levels are left out of the gap.", "check_against_measurements": "This method missed its check: for six elements, differences between mean shifts were 0.32 V off, where 0.25 was allowed and predicting no change gives 0.44. That supports a large change's direction, and not its size. The other quantities are unchecked. No measured shift was compared for Pr. No measured shift was compared for Zr.", "limits": "There is no silicon channel, gate metal or fixed charge, and the layer was put at the interface by hand. The potentials have no explicit long-range electrostatics. PET-MAD's energies favour large dipoles more than r²SCAN's do, so it probably exaggerates differences between layers. The slab's free faces can set its gap. The melt's height is fixed by an assumed volume for each oxide, which the added thickness mostly repeats.", "note": "This is one small glass. Its step scatters from glass to glass by 0.6 to 1.2 V, depending on the layer, so only the mean of many is a prediction. A state's shares are as our DFT code divides it among the atoms, and another division would give other shares.", "caution": "Some of these results are doubtful; see the notes after them.", "zero_of_the_shifts": "The blank only adds HfO₂ to HfO₂, which should shift nothing, yet its vacuum step lies 0.26 ± 0.05 V from that of the stack with no layer, for an unknown cause. So the zero of these shifts is unsure by about that much, and those from the blank were mostly more negative than the measured ones.", "threshold_shift_of_all_cells_V": {"mean": -0.411, "standard_error": 0.062, "cells": 128, "mean_from_the_stack_with_no_layer": -0.146}, "r2SCAN": {"vacuum_step_hafnia_less_silica_eV": -1.032, "slab_gap_eV": 4.36, "highest_filled_state_shares": {"O": 0.96, "Si": 0.0, "Hf": 0.04, "Pr": 0.0, "Zr": 0.0}, "lowest_empty_state_shares": {"O": 0.43, "Si": 0.0, "Hf": 0.52, "Pr": 0.04, "Zr": 0.0}, "threshold_shift_V": -0.538, "largest_force_left_eV_per_angstrom": 0.101, "dopants": {"Pr": {"effective_coordination_number": 5.23, "oxygen_bond_angstrom": 2.416, "share_of_its_oxygens_on_Si": 0.52, "share_of_its_oxygens_on_Hf": 0.59}, "Zr": {"effective_coordination_number": 4.36, "oxygen_bond_angstrom": 2.01, "share_of_its_oxygens_on_Si": 0.89, "share_of_its_oxygens_on_Hf": 0.11}}, "Si_O_Si_bridges": 39, "oxygens_on_one_Si": 19, "O_O_bonds": 0}, "structure_from_the_learned_potentials": {"cell_angstrom": [10.5, 10.5, 29.0], "elements": "O Si Si O O Si Si O O Si O O O O O O Si Si O O O O O Si O O O O O Si O O Si Si Si O O O O O Si O Si O O Si O Si O O O O O O Si Si Si O Si O Si O O O O O Si Si Si O O O O O O O Hf O O Hf Hf O Hf O Hf O O Hf O O O Hf O O Hf O Hf O O Hf O O O O Hf O O O Hf Hf O O O Hf O Hf O Hf O O O Hf O Hf O Hf O O O Hf O O Hf O O Hf O Hf O O O Hf O O O O O O O Pr O Pr O Pr O O O O Pr O Zr Zr O Pr Pr", "tags": "011101101001001000001100111100000101100011010011010001100011010011011000122121121211212112122221111211222212211222212111211221121211122122112122111111111111111111111", "positions_angstrom": [[3.617, 1.126, 7.14], [1.389, 0.729, 13.377], [8.921, 1.539, 12.982], [8.054, 0.758, 9.977], [2.63, 7.328, 5.314], [8.173, 4.409, 12.01], [1.5, 1.488, 10.496], [6.095, 4.151, 5.551], [7.817, 7.669, 13.899], [1.507, 3.139, 5.936], [9.418, 0.23, 5.767], [2.254, 8.316, 9.856], [2.141, 4.634, 5.697], [0.182, 6.115, 5.759], [5.926, 3.341, 10.039], [10.441, 2.784, 5.604], [6.279, 2.517, 5.741], [1.749, 6.162, 6.09], [7.219, 9.412, 6.619], [8.988, 1.961, 7.69], [5.069, 7.734, 14.857], [8.139, 0.126, 12.751], [2.459, 2.173, 5.04], [8.832, 9.543, 6.72], [8.436, 2.827, 12.13], [4.857, 8.367, 10.896], [8.805, 5.18, 13.27], [4.099, 9.587, 13.237], [9.32, 8.074, 6.324], [2.61, 7.685, 8.409], [4.846, 8.746, 6.08], [6.202, 2.205, 7.34], [6.778, 5.261, 6.541], [8.991, 6.596, 14.05], [9.443, 6.507, 6.695], [0.168, 1.163, 9.66], [4.052, 4.902, 11.36], [1.699, 2.822, 7.531], [9.465, 6.393, 8.327], [7.808, 2.2, 5.289], [1.21, 7.876, 13.834], [6.523, 4.649, 12.188], [3.26, 8.761, 5.857], [0.565, 5.856, 10.514], [5.09, 1.649, 5.024], [9.194, 1.832, 6.066], [2.824, 1.481, 9.543], [4.622, 9.335, 14.759], [9.324, 9.931, 8.219], [8.64, 4.998, 10.581], [3.969, 6.852, 8.723], [2.619, 8.9, 7.335], [6.53, 4.688, 8.041], [1.306, 9.54, 13.695], [5.579, 4.71, 10.848], [3.077, 2.262, 8.167], [6.088, 8.315, 6.986], [6.265, 6.781, 6.496], [9.57, 6.259, 9.979], [1.858, 0.255, 11.555], [3.602, 1.123, 5.509], [1.451, 3.019, 11.023], [8.343, 5.433, 6.196], [1.749, 6.509, 7.697], [10.498, 1.309, 12.705], [8.965, 7.634, 10.567], [5.746, 3.326, 8.418], [9.244, 0.913, 8.927], [5.156, 7.388, 9.644], [5.972, 8.356, 8.619], [3.092, 10.142, 5.007], [4.138, 3.494, 8.267], [4.331, 9.148, 19.43], [0.235, 7.964, 21.97], [0.284, 9.715, 23.925], [6.456, 2.668, 20.358], [1.65, 9.713, 22.45], [4.417, 3.865, 18.456], [6.218, 1.172, 18.223], [6.898, 2.706, 22.468], [2.698, 2.768, 18.345], [5.487, 0.961, 21.98], [0.298, 4.637, 19.734], [6.729, 7.346, 17.912], [9.49, 4.457, 23.56], [9.268, 6.204, 15.65], [8.342, 9.711, 23.99], [10.012, 1.894, 16.161], [0.609, 3.74, 15.754], [8.01, 4.456, 22.182], [3.482, 1.289, 19.36], [6.898, 6.207, 22.468], [3.085, 9.711, 23.984], [8.344, 6.21, 23.99], [1.649, 2.712, 22.447], [8.353, 2.572, 17.04], [5.975, 7.889, 19.778], [2.668, 1.742, 13.318], [0.93, 1.484, 17.888], [6.902, 9.708, 22.464], [1.487, 9.714, 20.177], [4.34, 6.58, 19.506], [5.528, 2.706, 23.94], [5.483, 4.456, 21.982], [1.648, 6.213, 22.45], [2.764, 7.964, 22.166], [2.869, 5.387, 15.96], [8.013, 7.958, 22.176], [9.488, 7.959, 23.56], [5.649, 4.554, 19.842], [6.821, 6.157, 20.394], [5.484, 7.952, 21.981], [8.343, 2.706, 23.993], [9.49, 0.96, 23.559], [5.529, 6.205, 23.941], [2.58, 7.929, 19.799], [0.233, 4.462, 21.968], [5.219, 0.58, 19.816], [8.716, 1.789, 14.572], [6.318, 5.222, 15.975], [0.286, 2.712, 23.926], [2.511, 3.079, 14.79], [1.506, 2.838, 20.249], [4.232, 4.46, 23.562], [5.528, 9.709, 23.931], [0.868, 5.571, 16.537], [7.098, 4.315, 18.445], [2.767, 0.961, 22.164], [1.291, 7.486, 15.399], [4.232, 7.96, 23.562], [1.51, 6.266, 20.361], [3.308, 2.298, 16.514], [0.365, 1.035, 19.833], [2.763, 4.465, 22.166], [0.284, 6.21, 23.926], [7.959, 2.164, 18.939], [0.238, 0.966, 21.968], [4.233, 0.959, 23.56], [6.706, 9.676, 20.355], [9.538, 3.066, 19.786], [8.015, 0.959, 22.173], [7.786, 5.775, 17.225], [3.086, 2.712, 23.977], [3.086, 6.214, 23.981], [4.51, 3.518, 14.532], [3.531, 9.353, 15.974], [2.355, 7.382, 12.748], [1.588, 4.523, 18.195], [1.135, 1.211, 15.017], [5.69, 2.835, 16.409], [5.801, 10.392, 15.137], [4.18, 6.973, 16.955], [9.784, 5.574, 18.124], [7.912, 9.731, 15.008], [9.708, 10.379, 16.319], [6.007, 6.13, 10.168], [10.298, 7.29, 13.343], [2.072, 7.671, 17.942], [7.585, 9.293, 10.92], [2.129, 4.635, 13.417], [1.961, 4.824, 11.51], [3.013, 8.995, 11.656], [9.094, 0.554, 19.264], [1.447, 9.716, 16.675], [4.708, 5.584, 13.875]]}, "structure_after_r2SCAN": {"cell_angstrom": [10.5, 10.5, 29.0], "elements": "O Si Si O O Si Si O O Si O O O O O O Si Si O O O O O Si O O O O O Si O O Si Si Si O O O O O Si O Si O O Si O Si O O O O O O Si Si Si O Si O Si O O O O O Si Si Si O O O O O O O Hf O O Hf Hf O Hf O Hf O O Hf O O O Hf O O Hf O Hf O O Hf O O O O Hf O O O Hf Hf O O O Hf O Hf O Hf O O O Hf O Hf O Hf O O O Hf O O Hf O O Hf O Hf O O O Hf O O O O O O O Pr O Pr O Pr O O O O Pr O Zr Zr O Pr Pr", "tags": "011101101001001000001100111100000101100011010011010001100011010011011000122121121211212112122221111211222212211222212111211221121211122122112122111111111111111111111", "positions_angstrom": [[3.617, 1.126, 7.14], [1.277, 0.997, 13.403], [8.834, 1.732, 12.945], [7.984, 0.74, 9.961], [2.63, 7.328, 5.314], [8.092, 4.61, 12.003], [1.442, 1.517, 10.459], [6.095, 4.151, 5.551], [7.688, 8.041, 13.518], [1.507, 3.139, 5.936], [9.418, 0.23, 5.767], [2.267, 8.341, 9.853], [2.141, 4.634, 5.697], [0.182, 6.115, 5.759], [5.878, 3.384, 10.055], [10.441, 2.784, 5.604], [6.279, 2.517, 5.741], [1.749, 6.162, 6.09], [7.219, 9.412, 6.619], [8.988, 1.961, 7.69], [4.9, 7.942, 14.802], [8.043, 0.335, 12.73], [2.459, 2.173, 5.04], [8.832, 9.543, 6.72], [8.392, 3.041, 12.123], [4.869, 8.386, 10.911], [8.725, 5.486, 13.196], [4.083, 9.84, 13.144], [9.32, 8.074, 6.324], [2.61, 7.685, 8.409], [4.846, 8.746, 6.08], [6.202, 2.205, 7.34], [6.778, 5.261, 6.541], [8.833, 6.965, 13.864], [9.443, 6.507, 6.695], [0.121, 1.155, 9.645], [3.994, 5.032, 11.322], [1.699, 2.822, 7.531], [9.465, 6.393, 8.327], [7.808, 2.2, 5.289], [1.096, 8.219, 13.895], [6.442, 4.776, 12.212], [3.26, 8.761, 5.857], [0.504, 5.99, 10.507], [5.09, 1.649, 5.024], [9.194, 1.832, 6.066], [2.8, 1.474, 9.539], [4.551, 9.555, 14.689], [9.324, 9.931, 8.219], [8.572, 5.121, 10.556], [3.969, 6.852, 8.723], [2.619, 8.9, 7.335], [6.53, 4.688, 8.041], [1.149, 9.877, 13.892], [5.528, 4.763, 10.854], [3.077, 2.262, 8.167], [6.088, 8.315, 6.986], [6.265, 6.781, 6.496], [9.503, 6.37, 9.968], [1.795, 0.349, 11.586], [3.602, 1.123, 5.509], [1.376, 3.069, 10.909], [8.343, 5.433, 6.196], [1.749, 6.509, 7.697], [10.404, 1.482, 12.648], [8.903, 7.743, 10.53], [5.746, 3.326, 8.418], [9.185, 0.893, 8.933], [5.152, 7.407, 9.643], [5.972, 8.356, 8.619], [3.092, 10.142, 5.007], [4.138, 3.494, 8.267], [4.113, 9.771, 19.414], [-0.02, 8.569, 21.902], [0.028, 10.32, 23.856], [6.235, 3.271, 20.296], [1.394, 10.318, 22.382], [4.191, 4.511, 18.335], [5.999, 1.772, 18.182], [6.643, 3.312, 22.4], [2.503, 3.325, 18.292], [5.232, 1.566, 21.912], [0.09, 5.219, 19.655], [6.475, 7.832, 17.788], [9.235, 5.063, 23.492], [8.984, 6.694, 15.5], [8.087, 10.316, 23.922], [9.808, 2.248, 16.164], [0.375, 4.09, 15.664], [7.754, 5.062, 22.113], [3.304, 1.958, 19.411], [6.643, 6.813, 22.4], [2.83, 10.316, 23.916], [8.089, 6.816, 23.922], [1.394, 3.318, 22.379], [8.157, 3.094, 16.934], [5.756, 8.48, 19.658], [2.556, 1.993, 13.301], [0.768, 1.975, 17.834], [6.646, 10.314, 22.395], [1.267, 10.321, 20.129], [4.123, 7.172, 19.428], [5.273, 3.312, 23.872], [5.228, 5.061, 21.914], [1.393, 6.818, 22.381], [2.509, 8.569, 22.098], [2.65, 5.686, 15.792], [7.758, 8.564, 22.108], [9.233, 8.565, 23.492], [5.422, 5.151, 19.77], [6.578, 6.755, 20.321], [5.229, 8.557, 21.913], [8.088, 3.312, 23.925], [9.235, 1.565, 23.49], [5.274, 6.81, 23.872], [2.389, 8.542, 19.77], [-0.022, 5.067, 21.9], [5.021, 1.171, 19.78], [8.608, 1.979, 14.532], [6.114, 5.624, 15.882], [0.03, 3.318, 23.857], [2.345, 3.396, 14.746], [1.276, 3.447, 20.166], [3.976, 5.066, 23.494], [5.273, 10.314, 23.863], [0.599, 5.914, 16.403], [6.883, 4.861, 18.388], [2.512, 1.566, 22.096], [1.1, 7.814, 15.458], [3.976, 8.565, 23.494], [1.282, 6.852, 20.284], [3.117, 2.699, 16.519], [0.117, 1.621, 19.771], [2.508, 5.07, 22.098], [0.029, 6.816, 23.858], [7.742, 2.775, 18.855], [-0.018, 1.572, 21.9], [3.978, 1.565, 23.492], [6.497, 10.25, 20.281], [9.329, 3.634, 19.726], [7.76, 1.564, 22.105], [7.542, 6.276, 17.103], [2.831, 3.317, 23.908], [2.831, 6.819, 23.913], [4.318, 3.799, 14.463], [3.416, 9.639, 15.854], [2.302, 7.733, 12.883], [1.382, 5.078, 18.107], [0.968, 1.618, 14.992], [5.483, 3.378, 16.408], [5.766, 10.538, 15.106], [3.877, 7.327, 16.894], [9.55, 6.039, 17.977], [7.885, 9.994, 14.941], [9.577, 10.737, 16.36], [6.002, 6.15, 10.143], [10.218, 7.639, 13.307], [1.942, 8.318, 17.923], [7.458, 9.316, 11.078], [1.972, 4.872, 13.27], [1.889, 4.869, 11.361], [3.017, 9.149, 11.607], [8.86, 1.152, 19.16], [1.36, 10.203, 16.619], [4.413, 5.892, 13.763]]}, "notes_on_the_results": {"known_limit": "Where our DFT code holds a lanthanide's 4f shell in the core, it uses pslibrary's PAW files with an added f projector. That projector was set by agreement with VASP, so a repeat in VASP isn't wholly independent. "}, "run_times": ["melt and quench of 2 cells with the learned potential PET-MAD, 64 runs (165 atoms): 2,134 to 5,197 s each on 4 vCPUs (AMD EPYC, Intel Xeon).", "r²SCAN relaxation in our DFT code, 128 runs (165 atoms): 143 to 984 s each on 16 vCPUs (AMD EPYC, Intel Xeon).", "HSE06 single point in our DFT code, 4 runs (165 atoms): 661 to 1,002 s each on 16 vCPUs (AMD EPYC, Intel Xeon)."]}